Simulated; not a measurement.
{"formula": "CoTiSe4", "space_group": "P2/m", "property": "Bader charges", "method": {"name": "r²SCAN+rVV10, with Bader's analysis of the density", "program": "our DFT code", "known_error": "In our tests on over 100 crystals, our DFT code's and VASP's mean charges of an element differed by 0.01 e in the median, and by about 0.3 e at most, in perchlorates, where our DFT code's match a calculation with all the electrons."}, "notes": ["Sites are numbered by element in the order of the structure's list, and are given only where an element's atoms differ by 0.05 e or more.", "A Bader charge is not an oxidation state: in a salt it's usually smaller, and in an alloy it also counts how the atoms share the space.", "Our own script averages the atoms' charges, and gives any maximum of the density on a bond between two like atoms of a non-metal or metalloid to those atoms.", "Electrons between the atoms, as in an electride, count as an atom's unless the density has a maximum there."], "values": {"mean_charges_e": {"Co": 0.57, "Ti": 1.68, "Se": -0.56}, "charges_of_unlike_sites_e": {"Se1": -0.64, "Se2": -0.49}, "mean_basin_volumes_Å3": {"Co": 10.3, "Ti": 9.3, "Se": 25.7}}, "structure": {"cell": {"a": 5.747, "b": 3.451, "c": 6.17, "beta": 91.2}, "sites": [["Co", "1a", 0, 0, 0], ["Ti", "1e", 0.5, 0.5, 0], ["Se", "2m", 0.3187, 0, 0.7485], ["Se", "2n", 0.1498, 0.5, 0.2342]], "relaxed_in": "r²SCAN+rVV10", "starting_structure": "a calculated one from the Alexandria database"}, "ground_state": {"method": "r²SCAN+rVV10", "program": "our DFT code", "energy_above_hull_meV_per_atom": 94, "magnetic_order": "none"}, "run_times": {"this_property": ["Our DFT code, r²SCAN+rVV10 single point with Bader charges (6 atoms, 672 k-points): 29 s on 16 vCPUs (Intel Xeon)."]}}